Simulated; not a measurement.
{"formula": "Sr2Ca2CuCo3O12", "space_group": "Pm", "property": "electric field gradients and quadrupole couplings", "method": {"name": "r²SCAN+U (U = 2.3 eV on Co)", "program": "dft", "known_error": "In our tests on 74 crystals, none a known magnet or with a U, 83 quadrupole couplings lay typically 10% from the measured ones, but small ones can be far off, and in four salts with nearly degenerate d orbitals Fe's Mössbauer splittings were mostly 1.6 to 3 times too large."}, "notes": ["The gradients are for atoms at rest. Vzz is the tensor's principal value of largest size. A coupling is the size of eQVzz/h, for the isotope's tabulated quadrupole moment Q (Stone, IAEA, INDC(NDS)-0833, 2021). A site's number counts its element's sites in the structure's order.", "The gradients are those of the magnetic state, whose order, uneven filling of the orbitals or slight distortion can give a site a gradient or an asymmetry that the structure's symmetry forbids. Where it makes a site's atoms differ, the largest is given. An NQR line leaves out the hyperfine field of that order, which would split it.", "The remaining notes are on the crystal's structure and ground state.", "r²SCAN binds monovalent Cu in oxides too weakly against divalent Cu and the metal, by about 0.1 eV for each Cu atom in our test against measurement. So it makes Cu₂O unstable against CuO and Cu, though the real one is stable.", "r²SCAN+U can choose the wrong magnetic order, or give one to a crystal that really has none."], "caution": "Some of these results are doubtful; see the notes after them.", "values": {"sites": {"Sr1": {"Vzz_1e21_V_per_m2": -4.56, "asymmetry": 0.15, "isotope": "87Sr", "quadrupole_coupling_size_MHz": 33.7, "highest_NQR_line_MHz": 5.6}, "Sr2": {"Vzz_1e21_V_per_m2": 2.88, "asymmetry": 0.27, "isotope": "87Sr", "quadrupole_coupling_size_MHz": 21.2, "highest_NQR_line_MHz": 3.52}, "Sr3": {"Vzz_1e21_V_per_m2": -3.68, "asymmetry": 0.88, "isotope": "87Sr", "quadrupole_coupling_size_MHz": 27.1, "highest_NQR_line_MHz": 4.22}, "Sr4": {"Vzz_1e21_V_per_m2": 2.15, "asymmetry": 0.33, "isotope": "87Sr", "quadrupole_coupling_size_MHz": 15.9, "highest_NQR_line_MHz": 2.62}, "Ca1": {"Vzz_1e21_V_per_m2": -2.26, "asymmetry": 0.97, "isotope": "43Ca", "quadrupole_coupling_size_MHz": 2.23, "highest_NQR_line_MHz": 0.43}, "Ca2": {"Vzz_1e21_V_per_m2": -1.85, "asymmetry": 0.55, "isotope": "43Ca", "quadrupole_coupling_size_MHz": 1.83, "highest_NQR_line_MHz": 0.379}, "Ca3": {"Vzz_1e21_V_per_m2": -2.53, "asymmetry": 0.89, "isotope": "43Ca", "quadrupole_coupling_size_MHz": 2.5, "highest_NQR_line_MHz": 0.489}, "Ca4": {"Vzz_1e21_V_per_m2": -2.28, "asymmetry": 0.14, "isotope": "43Ca", "quadrupole_coupling_size_MHz": 2.25, "highest_NQR_line_MHz": 0.482}, "Cu": {"Vzz_1e21_V_per_m2": 2.54, "asymmetry": 0.11, "Vzz_axis": "towards a neighbouring O", "isotope": "63Cu", "quadrupole_coupling_size_MHz": 13.5, "highest_NQR_line_MHz": 6.76}, "Co1": {"Vzz_1e21_V_per_m2": 12.2, "asymmetry": 0.09, "isotope": "59Co", "quadrupole_coupling_size_MHz": 124, "highest_NQR_line_MHz": 26.5}, "Co2": {"Vzz_1e21_V_per_m2": 12.9, "asymmetry": 0.07, "isotope": "59Co", "quadrupole_coupling_size_MHz": 131, "highest_NQR_line_MHz": 28.0}, "Co3": {"Vzz_1e21_V_per_m2": 11.9, "asymmetry": 0.1, "isotope": "59Co", "quadrupole_coupling_size_MHz": 121, "highest_NQR_line_MHz": 25.9}, "O1": {"Vzz_1e21_V_per_m2": 14.7, "asymmetry": 0.15, "isotope": "17O", "quadrupole_coupling_size_MHz": 9.12, "highest_NQR_line_MHz": 2.72}, "O2": {"Vzz_1e21_V_per_m2": 19.0, "asymmetry": 0.02, "isotope": "17O", "quadrupole_coupling_size_MHz": 11.8, "highest_NQR_line_MHz": 3.53}, "O3": {"Vzz_1e21_V_per_m2": 16.0, "asymmetry": 0.17, "isotope": "17O", "quadrupole_coupling_size_MHz": 9.91, "highest_NQR_line_MHz": 2.95}, "O4": {"Vzz_1e21_V_per_m2": 16.5, "asymmetry": 0.14, "isotope": "17O", "quadrupole_coupling_size_MHz": 10.2, "highest_NQR_line_MHz": 3.06}, "O5": {"Vzz_1e21_V_per_m2": 14.9, "asymmetry": 0.19, "isotope": "17O", "quadrupole_coupling_size_MHz": 9.22, "highest_NQR_line_MHz": 2.75}, "O6": {"Vzz_1e21_V_per_m2": 19.1, "asymmetry": 0.08, "isotope": "17O", "quadrupole_coupling_size_MHz": 11.8, "highest_NQR_line_MHz": 3.54}, "O7": {"Vzz_1e21_V_per_m2": 16.6, "asymmetry": 0.08, "isotope": "17O", "quadrupole_coupling_size_MHz": 10.3, "highest_NQR_line_MHz": 3.08}, "O8": {"Vzz_1e21_V_per_m2": 15.7, "asymmetry": 0.11, "isotope": "17O", "quadrupole_coupling_size_MHz": 9.7, "highest_NQR_line_MHz": 2.9}, "O9": {"Vzz_1e21_V_per_m2": 13.5, "asymmetry": 0.12, "isotope": "17O", "quadrupole_coupling_size_MHz": 8.36, "highest_NQR_line_MHz": 2.5}, "O10": {"Vzz_1e21_V_per_m2": 13.5, "asymmetry": 0.14, "isotope": "17O", "quadrupole_coupling_size_MHz": 8.33, "highest_NQR_line_MHz": 2.49}, "O11": {"Vzz_1e21_V_per_m2": 12.2, "asymmetry": 0.12, "isotope": "17O", "quadrupole_coupling_size_MHz": 7.57, "highest_NQR_line_MHz": 2.26}, "O12": {"Vzz_1e21_V_per_m2": 14.6, "asymmetry": 0.08, "isotope": "17O", "quadrupole_coupling_size_MHz": 9.03, "highest_NQR_line_MHz": 2.71}, "O13": {"Vzz_1e21_V_per_m2": 15.6, "asymmetry": 0.09, "isotope": "17O", "quadrupole_coupling_size_MHz": 9.66, "highest_NQR_line_MHz": 2.89}, "O14": {"Vzz_1e21_V_per_m2": 15.7, "asymmetry": 0.15, "isotope": "17O", "quadrupole_coupling_size_MHz": 9.74, "highest_NQR_line_MHz": 2.91}, "O15": {"Vzz_1e21_V_per_m2": 14.3, "asymmetry": 0.06, "isotope": "17O", "quadrupole_coupling_size_MHz": 8.84, "highest_NQR_line_MHz": 2.65}, "O16": {"Vzz_1e21_V_per_m2": 11.9, "asymmetry": 0.03, "isotope": "17O", "quadrupole_coupling_size_MHz": 7.34, "highest_NQR_line_MHz": 2.2}}}, "structure": {"cell": {"a": 7.514, "b": 7.665, "c": 7.567, "beta": 89.89}, "sites": [["Sr", "1a", 0, 0, 0], ["Sr", "1a", -0.0052, 0, 0.5052], ["Sr", "1b", 0.013, 0.5, 0.4958], ["Sr", "1b", 0.5098, 0.5, 0.9872], ["Ca", "1a", 0.4926, 0, 0.5072], ["Ca", "1a", 0.4913, 0, 0.9974], ["Ca", "1b", 0.0195, 0.5, 0.9871], ["Ca", "1b", 0.51, 0.5, 0.481], ["Cu", "2c", 0.2557, 0.2502, 0.7456], ["Co", "2c", 0.2556, 0.2497, 0.2461], ["Co", "2c", 0.7509, 0.2507, 0.7462], ["Co", "2c", 0.7523, 0.2502, 0.2444], ["O", "1a", 0.2862, 0, 0.2597], ["O", "1a", 0.2495, 0, 0.731], ["O", "1a", 0.76, 0, 0.7823], ["O", "1a", 0.7292, 0, 0.2016], ["O", "1b", 0.2289, 0.5, 0.2284], ["O", "1b", 0.2609, 0.5, 0.759], ["O", "1b", 0.7618, 0.5, 0.2881], ["O", "1b", 0.728, 0.5, 0.7033], ["O", "2c", 0.2377, 0.2373, 0.0064], ["O", "2c", 0.2821, 0.2662, 0.4861], ["O", "2c", 0.5165, 0.2694, 0.2248], ["O", "2c", 0.5112, 0.2307, 0.7764], ["O", "2c", 0.7226, 0.2107, 0.4965], ["O", "2c", 0.784, 0.2945, -0.004], ["O", "2c", 0.9943, 0.2607, 0.7276], ["O", "2c", 0.9906, 0.2311, 0.2669]], "relaxed_in": "r²SCAN+U (U = 2.3 eV on Co)", "starting_structure": "a calculated one from the Materials Project"}, "ground_state": {"method": "r²SCAN+U", "program": "dft", "energy_above_hull_meV_per_atom": 118, "magnetic_order": "ferromagnetic"}, "notes_on_the_results": {"notes": ["At Cu, a coarser mesh of k-points changes the gradient by 8%.", "Among the atoms of Cu, Vzz lies along 2 different directions.", "By Löwdin's projections, Cu's d orbitals hold 9.10 electrons, and dxy + dx²−y² − (dxz + dyz)/2 − dz² is +0.09, with z along the axis of Vzz. These counts move charge from anions to cations, so they compare only between sites with like neighbours, and to about 0.03 electron. A positive imbalance makes Vzz more positive, but uneven p orbitals, which aren't counted, often outweigh it.", "At Sr1, Sr2, Sr3, Sr4, Ca1, Ca2, Ca3, Ca4, Co1, Co2, Co3, O1, O2, O3, O4, O5, O6, O7, O8, O9, O10, O11, O12, O13, O14, O15 and O16, a coarser mesh of k-points may change the gradient by up to a quarter, or by 0.04 × 10²¹ V/m² where it is small.", "Where the asymmetry is near 1, Vzz's sign and axis say little.", "The remaining notes are on the crystal's structure and ground state.", "The crystal's relaxation moved far from the starting structure.", "The electrons with a U may settle in several states, and this is the lowest that a search found in this cell.", "The crystal comes out as a metal with its U, which suits insulators: a U favours moments, and an order of charges or orbitals that would open a gap can be missed."]}, "run_times": {"this_property": ["r²SCAN+U single point with electric field gradients, 2 runs (40 atoms, spin-polarised): 9.1 min (128 k-points) and 16 min (250 k-points) on 16 vCPUs (Intel Xeon).", "r²SCAN+U single point (40 atoms, 200 k-points, spin-polarised): 11 min on 16 vCPUs (Intel Xeon).", "Together these used 9.6 vCPU-hours."]}}